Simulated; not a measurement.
{"material": "rock-salt CaO with 1 Zn for Ca in 16 formula units, stress-free", "wanted": "its permittivity, soft modes and gap, as a capacitor's dielectric", "series": ["rock-salt MO with 1 Zn for M in 16 formula units, stress-free: M changes", "rock-salt CaO with 1 M for Ca in 16 formula units, stress-free: M changes", "rock-salt CaO with n times 1 Zn for Ca, with its cations in a quasi-random order, stress-free: the share changes"], "method": "Plane-wave PAW DFT in VASP 6.6.1 (a patched build, r10), at 0 K and without spin, in a neutral periodic cell, Ca₁₅ZnO₁₆. It has a cutoff of 600 eV, mostly the GW potentials, a correction for Pulay stress, and 16 k-points, moved a quarter of a step off Γ. The learned potential PET-MAD searched for distortions from 34 shaken starts, and PBEsol relaxed its lowest 3 minima and went on from the lowest. Each functional relaxed the atoms and the lattice itself, and went on downhill wherever a vibration at Γ was unstable, alone or with a strain, whose stiffness was taken from the learned potential. So only distortions with this cell's period were tried. Force constants are by central differences: along all 93 directions in PBEsol, and along the soft and polar ones (11 in r²SCAN+rVV10 and 11 in the LDA) in the others, with PBEsol's between the rest. Optical permittivities and Born charges are by perturbation theory, which VASP doesn't have for meta-GGAs. So each permittivity that is labelled r²SCAN+rVV10 has that functional's structure and forces, but PBEsol's optical part and Born charges on that structure. For fields of 1 MV/cm, the atoms are relaxed at fixed strain under the field's forces on their zero-field Born charges, with the symmetry that the field leaves. Gaps are on a finer mesh through Γ. A hybrid's is for the r²SCAN+rVV10 structure, as PBEsol's gap there plus the hybrid's change from it on a coarse mesh. The dielectric-dependent hybrid is PBE0 with its share of exact exchange set to 1 over PBEsol's mean optical permittivity there. In r²SCAN+rVV10 the force on an atom of Zn has a numerical ripple as it crosses the real-space grid. That was measured by sliding the whole crystal rigidly, at one k-point, and taken off the force constants, though some of it remains in the structure and in the values in a field. ", "definitions": "Permittivities are relative and at fixed strain, for one domain with classical ions at 0 K, and have no part from moving walls, hopping defects or carriers. a, b and c are the conventional axes of the ideal rock-salt structure, as this cell deforms them. Where it shears them, values along a, b and c are along the three perpendicular directions that lie nearest to them. A mean is a third of the trace. A numerical range is for every force constant being 0.1 eV/Å² stiffer or softer, and a permittivity is given as over a value where a direction that carries a dipole is too flat to resolve. The permittivity between two fields is the change in electric displacement over the change in field, each applied to the relaxed cell. An axis's soft mode is the lowest transverse vibration that gives at least a tenth of the ions' permittivity along it, or else the one that gives most. Where several give about a tenth, a slight change in the forces can change which that is. A negative frequency is an imaginary one. A polar distortion is one that allows a polarisation which the ions on their ideal sites wouldn't, and may be only a dopant's off-centring. Shifts are from the nearest ideal sites, less the anions' mean shift. Their polarisation has no part from the electrons, and includes that of the atoms that move around a dopant or vacancy, which isn't ferroelectricity. Space groups hold within 0.012 Å, and coordinations are Hoppe's effective ones. A cell's framework is the bonds of the cations on Ca's sites, up to 1.3 times each one's mean length. The cell counts as its phase while it keeps most of the ideal framework's bonds, gains few others, and keeps roughly its shape, so it may be tilted, distorted, or rebuilt around a dopant.", "known_errors": ["Against measurements, where the first method is judged by marks that were set beforehand. In these checks alone, a cell with any polar distortion counts as having a 1/ε of 0, since none of the measured crystals is ferroelectric.", "1/ε of rock-salt oxides at room temperature, in r²SCAN+rVV10, PBEsol and the LDA: 4 values are off by a mean 20%, 32% and 29%, or with signs −18%, −32% and −27% (mark 20%). That passes.", "1/ε between undoped oxides or their axes, in r²SCAN+rVV10, PBEsol and the LDA: 20 changes are off by 23%, 24% and 26% of their mean size (mark 50%); the sign is right in 20, 20 and 20 of 20 (mark 80%). That passes. Scored again afterwards, with each polar cell's own permittivity: 20 changes are off by 24%, 26% and 26% of their mean size; the sign is right in 20, 19 and 20 of 20.", "1/ε with doping or alloying, in rutile, perovskites and MgO, where Al in rutile has only a sign, in r²SCAN+rVV10, PBEsol and the LDA: 7 changes are off by 132%, 122% and 136% of their mean size (mark 50%); the sign is right in 8, 5 and 7 of 10 (mark 80%). That misses. Scored again afterwards, with each polar cell's own permittivity: 7 changes are off by 62%, 72% and 63% of their mean size; the sign is right in 8, 6 and 7 of 10.", "The permittivity in a field has no check against measurements for such oxides.", "Undoped oxides' soft modes at room temperature, in r²SCAN+rVV10, PBEsol and the LDA: 11 values are off by a mean 17%, 27% and 15%, or with signs −14%, −27% and −9% (mark 15%). That misses.", "Undoped oxides' lattice constants at room temperature, in r²SCAN+rVV10, PBEsol and the LDA: 12 values are off by a mean 0.2%, 0.3% and 1.2%, or with signs −0.2%, −0.3% and −1.2% (mark 0.5%). That passes.", "Undoped oxides' optical permittivity, which for the first method is PBEsol's on its structure, in r²SCAN+rVV10, PBEsol and the LDA: 7 values are off by a mean 15%, 16% and 15%, or with signs 15%, 16% and 15% (mark 10%). That misses.", "Undoped oxides' gaps, mostly optical ones, in HSE06, the dielectric-dependent hybrid, r²SCAN+rVV10, PBEsol and the LDA: 18 values are off by a mean 8%, 6%, 29%, 42% and 40%, or with signs −2.6%, 3.0%, −29%, −42% and −40% (mark 10%); 11 changes are off by 38%, 20%, 38%, 48% and 43% of their mean size (mark 50%); the sign is right in 10, 11, 10, 9 and 10 of 11 (mark 80%). That passes.", "A finer k-mesh moved a soft mode's force constant by up to 0.1 eV/Å² in rutile, anatase and SrTiO₃, which is about 3% of a permittivity of 100, and 30% of one of 1,000. Equivalent axes can differ by as much. Four cases were repeated whole on finer meshes, which moved their gaps by under 1%.", "In the first 63 repeats in Quantum ESPRESSO, with other potentials, PBEsol's 1/ε differed by a median 3%. Soft crystals differed more: KTaO₃'s permittivity was about 330 here and 2,500 there, and BaO's 109 and 75.", "A doped cell is one arrangement, and not an average over them. So the arrangement, and the cell's shape, can decide the sign of a change, and of a trend with the share.", "The learned potential slightly favours polar forms. Of the first 135 cells that were searched again from another seed, two ended lower, by 1 and 4 meV per formula unit. "], "doubts": ["Some of these results are doubtful; see the notes after them."], "static_permittivity_along_a_b_c": {"r²SCAN+rVV10": [29.9, 29.9, 29.9], "PBEsol": [83.9, 83.9, 83.9], "LDA": [37.6, 37.6, 37.6]}, "mean_static_permittivity": {"r²SCAN+rVV10": 29.9, "PBEsol": 83.9, "LDA": 37.6}, "optical_permittivity_along_a_b_c": {"PBEsol on the r²SCAN+rVV10 structure": [3.95, 3.95, 3.95], "PBEsol": [3.96, 3.96, 3.96], "LDA": [3.97, 3.97, 3.97]}, "along c (the most polarisable axis in PBEsol)": {"static_permittivity's_numerical_range": {"r²SCAN+rVV10": [26.8, 34.7], "PBEsol": [51.9, "no upper bound"], "LDA": [32.1, 47.5]}, "permittivity_between_fields_of_±1_MV_per_cm": {"r²SCAN+rVV10": 24.3, "PBEsol": 36.6, "LDA": 30.3}, "polarisation_gained_in_each_field_uC_per_cm2": {"r²SCAN+rVV10": [2.06, 2.06], "PBEsol": [3.15, 3.15], "LDA": [2.6, 2.6]}, "energy_stored_in_each_field_J_per_cm3": {"r²SCAN+rVV10": [0.86, 0.86], "PBEsol": [1.21, 1.21], "LDA": [1.17, 1.17]}}, "soft_mode_along_a_b_c_per_cm": {"r²SCAN+rVV10": [53, 53, 53], "PBEsol": [27, 27, 27], "LDA": [46, 46, 46]}, "its_share_of_the_ions'_permittivity": {"r²SCAN+rVV10": [0.6, 0.6, 0.6], "PBEsol": [0.85, 0.85, 0.85], "LDA": [0.68, 0.68, 0.68]}, "the_cell's_lowest_and_highest_optical_vibration_per_cm": {"PBEsol": [27, 474]}, "gap_eV": {"r²SCAN+rVV10": 4.32, "PBEsol": 3.7, "LDA": 3.6, "HSE06": 5.5, "dielectric-dependent hybrid": 6.27}, "dielectric-dependent_hybrid's_share_of_exact_exchange": 0.253, "space_group": {"r²SCAN+rVV10": "Im-3m", "PBEsol": "Im-3m", "LDA": "Im-3m"}, "a_b_c_A": {"r²SCAN+rVV10": [4.746, 4.746, 4.746], "PBEsol": [4.735, 4.735, 4.735], "LDA": [4.677, 4.677, 4.677]}, "angles_deg": {"r²SCAN+rVV10": [90.0, 90.0, 90.0], "PBEsol": [90.0, 90.0, 90.0], "LDA": [90.0, 90.0, 90.0]}, "volume_per_formula_unit_A3": {"r²SCAN+rVV10": 26.73, "PBEsol": 26.54, "LDA": 25.58}, "mean_polar_shift_of_Ca_along_a_b_c_A": {"r²SCAN+rVV10": [0.0, 0.0, 0.0], "PBEsol": [0.0, 0.0, 0.0], "LDA": [0.0, 0.0, 0.0]}, "what_explains_them_in_r²SCAN+rVV10": {"by_element": {"Ca": {"mean_bond_A": 2.377, "shortest_bond_A": 2.353, "coordination": 6.0, "largest_shift_A": 0.03, "mean_PBEsol_born_charge_along_a_b_c_e": [2.37, 2.37, 2.37]}, "Zn": {"mean_bond_A": 2.306, "shortest_bond_A": 2.306, "coordination": 6.0, "largest_shift_A": 0.0, "mean_PBEsol_born_charge_along_a_b_c_e": [2.35, 2.35, 2.35]}, "O": {"largest_shift_A": 0.07, "mean_PBEsol_born_charge_along_a_b_c_e": [-2.37, -2.37, -2.37]}}, "framework's_bonds": {"ideal": 96, "lost": 0, "new": 0}, "valence_edge": {"over_the_mean_potential_at_the_oxygen_cores_eV": 121.16, "elements'_shares": {"O": 0.98}}, "conduction_edge": {"over_the_mean_potential_at_the_oxygen_cores_eV": 125.48, "elements'_shares": {"Ca": 0.96}}}, "changes": {"from": "rock-salt CaO, stress-free", "1000 over the mean static permittivity": {"r²SCAN+rVV10": -37.1, "PBEsol": -51.7, "LDA": -40.5, "methods_agree_on_the_sign": "yes"}, "the permittivity between fields of ±1 MV/cm along the most polarisable axis": {"r²SCAN+rVV10": 10.1, "PBEsol": 20.9, "LDA": 15.4, "methods_agree_on_the_sign": "yes"}, "the gap, in eV": {"r²SCAN+rVV10": 0.16, "PBEsol": 0.16, "LDA": 0.16, "HSE06": 0.16, "dielectric-dependent hybrid": 0.1, "methods_agree_on_the_sign": "yes"}}, "r²SCAN+rVV10_structure": {"cell_A": [[4.746, 4.746, 4.746], [4.746, 4.746, -4.746], [-4.746, 4.746, -4.746]], "fractional_positions": {"Ca": "0.2500 0.0022 0.7522; 0.0022 0.2500 0.2478; 0.0022 0.0022 0.0000; 0.0022 0.7456 0.7522; 0.0022 0.4978 0.5044; 0.4978 0.2500 0.7522; 0.2500 0.4978 0.2478; 0.2500 0.7500 0.5000; 0.4978 0.0022 0.4956; 0.7456 0.0022 0.2478; 0.7500 0.2500 0.5000; 0.7544 0.4978 0.7522; 0.4978 0.7544 0.2478; 0.4978 0.4978 0.0000; 0.7500 0.7500 0.0000", "Zn": "0.2500 0.2500 0.0000", "O": "0.0000 0.0000 0.5000; 0.0071 0.2500 0.7571; 0.0071 0.4929 0.0000; 0.4929 0.0071 0.0000; 0.2500 0.0071 0.2429; 0.5000 0.5000 0.5000; 0.0000 0.7500 0.2500; 0.2500 0.4929 0.7571; 0.2500 0.2500 0.5000; 0.4929 0.2500 0.2429; 0.7500 0.0000 0.7500; 0.5000 0.7500 0.7500; 0.2500 0.7500 0.0000; 0.7500 0.5000 0.2500; 0.7500 0.2500 0.0000; 0.7500 0.7500 0.5000"}}, "notes_on_the_results": {"doubts": ["In PBEsol a vibration that carries a dipole is so soft that the static permittivity along c (the most polarisable axis in PBEsol) is uncertain by more than 20%."]}, "run_times": ["a search with the learned potential PET-MAD, 4 runs (8 to 32 atoms): 34 to 107 s each on 16 vCPUs (AMD EPYC, Intel Xeon).", "PBEsol relaxation in VASP, 6 runs (32 atoms): 76 to 775 s each on 32 vCPUs (AMD EPYC).", "PBEsol forces on displaced atoms in VASP (32 atoms): 955 s on 32 vCPUs (AMD EPYC).", "r²SCAN+rVV10 relaxation in VASP, 2 runs (32 atoms): 620 to 1,054 s each on 32 vCPUs (AMD EPYC, Intel Xeon).", "PBEsol permittivity and Born charges by perturbation theory in VASP, 2 runs (32 atoms): 1,152 to 1,269 s each on 32 vCPUs (AMD EPYC).", "r²SCAN+rVV10 forces on displaced atoms in VASP, 2 runs (32 atoms): 509 to 1,064 s each on 32 vCPUs (AMD EPYC).", "r²SCAN+rVV10 forces on a crystal that slides across the grid in VASP (32 atoms): 239 s on 16 vCPUs (Intel Xeon).", "r²SCAN+rVV10 relaxation under constant forces in VASP, 2 runs (32 atoms): 1,282 to 1,561 s each on 32 vCPUs (AMD EPYC, Intel Xeon).", "r²SCAN+rVV10 levels on a fine mesh in VASP (32 atoms): 440 s on 32 vCPUs (AMD EPYC).", "PBEsol relaxation under constant forces in VASP (32 atoms): 443 s on 32 vCPUs (Intel Xeon).", "PBEsol levels on a fine mesh in VASP, 3 runs (32 atoms): 192 to 322 s each on 32 vCPUs (AMD EPYC, Intel Xeon).", "LDA relaxation in VASP, 2 runs (32 atoms): 113 to 284 s each on 32 vCPUs (AMD EPYC, Intel Xeon).", "LDA forces on displaced atoms in VASP (32 atoms): 347 s on 32 vCPUs (AMD EPYC).", "LDA permittivity and Born charges by perturbation theory in VASP (32 atoms): 1,423 s on 32 vCPUs (AMD EPYC).", "LDA relaxation under constant forces in VASP (32 atoms): 644 s on 32 vCPUs (AMD EPYC).", "LDA levels on a fine mesh in VASP (32 atoms): 362 s on 32 vCPUs (AMD EPYC).", "HSE06 single point in VASP, 4 runs (8 to 32 atoms): 93 to 1,563 s each on 32 vCPUs (AMD EPYC, Intel Xeon).", "dielectric-dependent hybrid single point in VASP (32 atoms): 1,492 s on 32 vCPUs (AMD EPYC).", "PBEsol relaxation in VASP, 4 runs (8 to 16 atoms): 9 to 160 s each on 16 vCPUs (AMD EPYC).", "PBEsol forces on displaced atoms in VASP (16 atoms): 248 s on 16 vCPUs (AMD EPYC).", "r²SCAN+rVV10 relaxation in VASP, 2 runs (8 to 16 atoms): 81 to 951 s each on 16 vCPUs (AMD EPYC, Intel Xeon).", "PBEsol permittivity and Born charges by perturbation theory in VASP (16 atoms): 528 s on 16 vCPUs (AMD EPYC).", "r²SCAN+rVV10 forces on displaced atoms in VASP (16 atoms): 694 s on 16 vCPUs (AMD EPYC).", "LDA relaxation in VASP, 2 runs (8 to 16 atoms): 22 to 184 s each on 16 vCPUs (AMD EPYC).", "LDA forces on displaced atoms in VASP (16 atoms): 131 s on 16 vCPUs (AMD EPYC).", "PBEsol levels on a fine mesh in VASP, 2 runs (8 to 16 atoms): 85 to 185 s each on 16 vCPUs (AMD EPYC)."]}